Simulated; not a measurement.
{"formula": "TaFeAl", "space_group": "Imma", "property": "orbital make-up of the electronic states", "method": {"name": "r²SCAN, with Löwdin's projections of the states", "program": "our DFT code", "known_error": "In our tests on 61 crystals, our DFT code and VASP agreed within 0.05 eV on a centre and 1 point on a share nine times in ten, but another choice of orbitals often changes a share by 10 to 60% of itself, and typically moves a centre by 0.1 eV, or by 0.3 for an early metal's d and 0.7 for a metal's p."}, "notes": ["Our DFT code projects the states on free atoms' orbitals, made orthogonal by Löwdin's method, and our own script averages over energy, so counts and shares are approximate.", "A shell's centre is the mean energy of the middle 80% of its filled states, over all its element's atoms, and its marks are the means around their 10% and 90% points. Its count includes its share of the bonds, so a formally empty shell has one too.", "Energies are from the Fermi level, and states are counted down to −12 eV, or −17 for Ta 5d and Al 3p. A shell may have gaps between its marks, so its centre is a mean and needn't be a level. Weight in a distant band can pull a mark far out, and the centre too.", "Densities of states are of both spins, and are converged to about 5%, except beside narrow peaks and in dips. Those at the Fermi level are averaged over about 0.1 eV, so beside a steep edge they take in its tail.", "The rest of the states lies in shells that aren't named, such as most elements' outer s, or in no orbital, as between the atoms. Most metals' empty p shells aren't projected on, so their neighbours' counts and shares take in part of that weight.", "These states are calculated without spin–orbit coupling, which would split Ta 5d.", "The remaining notes are on the crystal's structure and ground state.", "r²SCAN puts the magnetic metals Cr, Fe and Co too low in energy beside many of their compounds, so one that has been made can seem unstable, most of all where that element is among its competing phases.", "r²SCAN can give a metal moments that are too large, or that the real one lacks, and can choose the wrong order."], "caution": "The crystal's structure or ground state is in some doubt; see the notes after the results.", "values": {"filled_shells": {"Ta 5d": {"electrons_per_atom": 4.1, "centre_eV": -2.03, "lower_mark_eV": -4.9, "upper_mark_eV": -0.5}, "Fe 3d": {"electrons_per_atom": 6.8, "centre_eV": -2.52, "lower_mark_eV": -4.3, "upper_mark_eV": -0.8}, "Al 3p": {"electrons_per_atom": 2.5, "centre_eV": -3.55, "lower_mark_eV": -6.9, "upper_mark_eV": -0.9}}, "states_at_the_fermi_level_per_eV_per_atom": 0.48, "mean_states_per_eV_per_atom_in_ranges_from_the_fermi_level": {"−1.5 to 0 eV": 0.92, "−0.3 to 0 eV": 0.54, "0 to 0.3 eV": 0.57, "0 to 1.5 eV": 0.62}, "shares_at_the_fermi_level_percent": {"Ta 5d": 47, "Fe 3d": 36, "Al 3p": 8, "the rest": 9}, "states_at_the_fermi_level_per_eV_per_atom_of_its_element": {"Ta 5d": 0.68, "Fe 3d": 0.52, "Al 3p": 0.11}}, "structure": {"cell": {"a": 4.888, "b": 5.021, "c": 6.99}, "sites": [["Ta", "4e", 0, 0.25, 0.6265], ["Fe", "4c", 0.25, 0.25, 0.25], ["Al", "4a", 0, 0, 0]], "relaxed_in": "r²SCAN", "starting_structure": "a calculated one from the Alexandria database"}, "ground_state": {"method": "r²SCAN", "program": "our DFT code", "energy_above_hull_meV_per_atom": 1, "magnetic_order": "antiferromagnetic"}, "notes_on_the_results": {"notes": ["Within 1.5 eV of the Fermi level the density of states, per eV and atom and averaged over about 0.1 eV, is highest (1.29) at −1.45 eV. Within 1.5 eV of the Fermi level it is lowest (0.47) at −0.05 eV.", "The remaining notes are on the crystal's structure and ground state.", "In its magnetic order, a distortion shifts atoms by up to 0.01 Å, which is averaged out in the structure that is given."]}, "run_times": {"this_property": ["Our DFT code, r²SCAN single point with density of states (24 atoms, 140 k-points, 980-point k-mesh for the density of states, spin-polarised): 3.4 min on 16 vCPUs (AMD EPYC)."]}}